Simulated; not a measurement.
{"formula": "Mg4In2N", "space_group": "I4_1/amd", "property": "surface energy and work function", "of": {"face": "(1 0 1)", "termination": "In, with Mg at 0.39 Å, In at 0.76 Å and Mg at 1.11 Å beneath it as cut"}, "method": {"name": "r²SCAN on a slab", "program": "dft", "known_error": "In our r²SCAN tests, work functions were 0.2 eV too low on average and up to 0.7 (37 faces of 16 crystals), and five elements' mean surface energies within 21% of measurement; compounds' are untested."}, "notes": ["The surface stress is rough: in our test on one face of a metal, it went from 0.8 to 1.9 N/m with the mesh and the thickness.", "The cut breaks 23.9 Mg–In (3.08 to 3.22 Å), 5.1 In–In (2.96 Å) and 3.4 Mg–N (2.20 Å) bonds per nm², for the two new faces together.", "The slab is bare and stoichiometric. A learned potential (PET-OMat) chose its cut and starting positions, from which r²SCAN relaxed it. A reconstruction may have been missed, and no other thickness was tried."], "structure": {"origin_choice": 2, "cell": {"a": 4.393, "c": 26.34}, "sites": [["Mg", "8e", 0, 0.25, 0.1231], ["Mg", "8e", 0, 0.25, 0.7945], ["In", "8e", 0, 0.25, 0.2875], ["N", "4a", 0, 0.75, 0.125]], "relaxed_in": "r²SCAN", "starting_structure": "a calculated one, made by putting other elements into a structure from the Materials Project or the Crystallography Open Database and relaxing it with the learned potential PET-OMat", "slab": {"atoms": 42, "thickness_A": 13.0, "surface_cell": {"a": 4.39, "b": 13.53, "gamma": 99.3}}}, "values": {"surface_energy_J_per_m2": 0.95, "work_function_eV": 3.97, "tensile_surface_stress_averaged_over_directions_N_per_m": 1.2, "outer_atoms_move_out_from_slab_middle_A": {"In": -0.13}}, "ground_state": {"method": "r²SCAN", "program": "dft", "energy_above_hull_meV_per_atom": 14, "magnetic_order": "none"}, "notes_on_the_results": {"notes": ["Another cut of this face gives 0.87 J/m²."]}, "run_times": {"this_property": ["The learned potential PET-OMat, first guess at the structure, which DFT may not use (14 atoms): 9 s on 4 vCPUs (AMD EPYC).", "The learned potential PET-OMat, screening and relaxations of candidate slabs, 4 runs (at most 112 atoms): from 45 s (1 face) to 3.6 min (13 faces) on 16 vCPUs (AMD EPYC), summing to 6.6 min.", "r²SCAN relaxation in a fixed cell, 4 runs (cell with vacuum): from 19 s (14 atoms, 81 k-points, 5 steps) to 65 s (42 atoms, 27 k-points, 4 steps) on 16 vCPUs, summing to 3.1 min.", "r²SCAN single point (42 atoms, 52 k-points, cell with vacuum): 5 s on one H100 GPU.", "r²SCAN single point, 6 runs: from 31 s (14 atoms, 169 k-points, cell with vacuum) to 3.8 min (42 atoms, 52 k-points, cell with vacuum) on 4 vCPUs, summing to 13 min.", "r²SCAN relaxation in a fixed cell (42 atoms, 27 k-points, cell with vacuum, 6 steps): 70 s on 16 vCPUs (AMD EPYC).", "r²SCAN single point (42 atoms, 52 k-points, cell with vacuum): 77 s on 16 vCPUs (AMD EPYC).", "Together these used 4.1 vCPU-hours and 5 s of an H100.", "These runs were for 5 cuts of its faces together."]}}